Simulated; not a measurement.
{"material": "amorphous Al₄₄Zr₃₄Hf₂₂ oxide", "family": "amorphous high-κ oxides", "design": {"base": "Al", "second": "Hf", "second_percent": 22, "third": "Zr", "third_percent": 34, "fourth": null, "fourth_percent": 0, "nitrogen": 0}, "nominal_atomic_percent": {"Al": 15.83, "Hf": 7.91, "O": 64.03, "Zr": 12.23}, "method": "One cell of this glass, which learned potentials quenched from the melt and DFT then relaxed. One cell's values scatter about the glass's. Springs kept the hot anions from pairing. So fast a quench leaves more disorder than a real glass has, and the composition may really crystallise or unmix. VASP then calculated the cells in r²SCAN+rVV10 at one k-point, without spin. A cell counts as relaxed if no force is over 0.15 eV/Å. A learned potential proposes how the ions follow a strain or a field, and directions in which it slides are pinned. That can leave one cell's modulus a fifth too high. The moduli are Voigt's averages, an upper bound. Neighbours are counted within 1.32 times the cation's usual distance to its three nearest anions, and their means are over the cations. The mean bond length averages each kind of bond's median. The formation energy is from the elements' crystals and molecules, whose runs had their own cutoff and k-meshes, with no correction. The electrons' responses are plain r²SCAN's. The spectrum is of independent electrons on a finer mesh, with the empty bands raised by HSE06's shift. Tauc's line is fitted where α is 30,000 to 200,000 per cm, and no gap is given where it ends well below the cells' lowest transitions. The index is at 633 nm, from ε∞ in a finite field, with that spectrum's dispersion.", "check_against_measurements": {"summary": "Against measurements on dense films and bulk glasses of oxides and oxynitrides, this method's mean error, and its root-mean-square error in a change, were: density 1% low and 5% (45 cases); Young's modulus 18% low and 21% (29 cases); index 1% high and 3% (34 cases); dielectric constant κ 3% low and 37% (76 cases); Tauc gap 13% low and 23% (31 cases, and 1 with no value). Over amorphous materials of all sorts, they were 1% high and 2% for 50 bond lengths, and 1% high and 13% for 53 coordination numbers. No formation energy or thermal conductivity was compared.", "properties": {"density": {"bar": "met", "least_change_taken_as_resolved": "12%"}, "Young's modulus": {"bar": "missed, with an error in a change of 21% (23% among films), against a bar of 11% and 64% for predicting no change", "least_change_taken_as_resolved": "26%"}, "refractive index": {"bar": "missed, with an error in a change of 4.1% among films, against a bar of 3.5% and 19% for predicting no change", "least_change_taken_as_resolved": "7%"}, "dielectric constant κ": {"bar": "missed, with an error in a change of 37% (45% among films), against a bar of 15% and 90% for predicting no change", "least_change_taken_as_resolved": "57%"}, "Tauc gap": {"bar": "missed, with an error in a change of 23%, against a bar of 9% and 39% for predicting no change", "least_change_taken_as_resolved": "26%"}, "mean bond length": {"bar": "missed, with an error in a change of 2.7% among films, against a bar of 2% and 22% for predicting no change", "least_change_taken_as_resolved": "4%"}, "mean coordination number": {"bar": "missed, with an error in a change of 13% (15% among films), against a bar of 10% and 69% for predicting no change", "least_change_taken_as_resolved": "17%"}}}, "known_limit": "In the comparison with measurements, five of nine films with much La or Zr had a calculated κ of 1.6 to 1.8 times the measured one, though two of LaLuO₃ had a third too little. So a rise in κ that comes from adding either may not be real.", "atoms_in_the_cell": {"Al": 16, "Hf": 8, "O": 64, "Zr": 12}, "density_g_per_cm3": 5.839, "youngs_modulus_gpa": 163.77, "mean_coordination": 5.861, "mean_bond_length_angstrom": 2.026, "formation_energy_ev_per_atom": -3.485, "static_dielectric_constant": 17.343, "refractive_index": 1.997, "tauc_gap_ev": 5.491, "bulk_modulus_gpa": 147.598, "shear_modulus_gpa": 62.267, "electronic_dielectric_constant": 3.885, "hse06_gap_between_levels_at_gamma_ev": 5.387, "failures": [], "structure_from_the_learned_potential": {"cubic_cell_side_angstrom": 10.418, "positions_angstrom": {"Al": [[5.944, 1.385, 4.412], [2.571, 9.826, 10.057], [8.704, 9.782, 4.982], [6.06, 8.285, 4.767], [4.861, 5.608, 9.271], [9.986, 2.544, 9.803], [0.532, 5.287, 2.193], [7.59, 9.884, 2.395], [7.247, 0.734, 9.633], [4.982, 8.467, 9.787], [5.027, 6.805, 6.737], [3.786, 3.487, 3.002], [5.306, 7.018, 2.029], [4.855, 9.695, 2.275], [2.202, 1.01, 1.817], [0.434, 8.24, 8.792]], "Hf": [[9.87, 10.229, 0.156], [1.766, 6.138, 7.469], [7.121, 4.854, 5.672], [8.935, 5.319, 8.692], [2.589, 6.657, 0.605], [9.63, 7.002, 5.833], [2.64, 3.139, 10.379], [1.034, 1.12, 7.353]], "O": [[3.049, 6.026, 9.036], [3.498, 0.248, 2.734], [6.474, 4.789, 9.577], [3.674, 6.346, 2.363], [6.364, 9.54, 9.231], [5.963, 6.497, 5.195], [9.12, 0.179, 3.256], [2.225, 4.322, 6.813], [3.382, 4.681, 4.264], [10.381, 1.768, 0.946], [4.215, 3.856, 9.474], [4.858, 0.129, 5.225], [6.129, 0.455, 2.823], [6.433, 2.215, 10.181], [3.817, 9.398, 8.745], [8.742, 5.499, 4.786], [9.234, 8.919, 9.118], [1.07, 6.083, 5.076], [2.552, 2.763, 1.989], [6.708, 1.173, 7.846], [2.71, 0.097, 6.694], [1.661, 4.879, 0.808], [9.006, 1.221, 9.077], [9.926, 8.45, 4.481], [7.476, 8.828, 3.943], [1.014, 10.211, 8.97], [7.9, 6.34, 7.153], [1.267, 6.972, 2.43], [2.209, 8.851, 4.22], [7.965, 0.176, 0.755], [8.013, 2.882, 2.306], [9.226, 2.761, 4.915], [7.474, 0.719, 5.245], [8.432, 8.67, 6.434], [8.969, 3.887, 10.024], [6.241, 3.115, 5.141], [0.477, 3.932, 3.334], [7.983, 6.845, 9.711], [1.772, 8.158, 10.003], [5.078, 3.693, 1.892], [0.202, 6.41, 9.11], [4.382, 2.114, 7.359], [1.141, 0.814, 3.361], [5.152, 4.881, 7.088], [1.886, 2.234, 5.6], [4.145, 2.231, 4.234], [2.94, 1.143, 0.11], [7.716, 3.732, 7.377], [4.851, 8.222, 3.451], [9.363, 5.644, 1.661], [9.431, 8.677, 1.57], [4.734, 6.802, 0.264], [5.489, 7.138, 8.447], [4.027, 9.135, 0.765], [1.297, 9.965, 1.166], [3.35, 6.904, 6.233], [10.232, 5.274, 7.008], [5.741, 8.595, 6.529], [1.203, 2.627, 9.119], [6.462, 8.496, 1.536], [9.945, 0.351, 6.261], [6.672, 5.884, 1.996], [0.713, 7.876, 7.093], [10.227, 2.75, 7.161]], "Zr": [[2.759, 6.85, 4.167], [9.687, 2.201, 2.983], [8.182, 7.081, 1.245], [0.58, 9.14, 2.995], [7.49, 8.179, 8.1], [2.815, 0.532, 4.666], [8.461, 1.818, 6.651], [3.833, 3.533, 5.933], [5.927, 3.105, 8.423], [0.461, 3.942, 5.489], [4.759, 0.017, 7.267], [6.816, 3.876, 1.104]]}}, "structure_relaxed_by_dft": {"cubic_cell_side_angstrom": 10.42, "positions_angstrom": {"Al": [[5.947, 1.384, 4.418], [2.57, 9.822, 10.06], [8.714, 9.782, 4.987], [6.065, 8.289, 4.767], [4.867, 5.61, 9.278], [9.997, 2.542, 9.788], [0.518, 5.284, 2.178], [7.587, 9.9, 2.396], [7.257, 0.736, 9.633], [4.988, 8.471, 9.803], [5.022, 6.813, 6.744], [3.804, 3.489, 3.004], [5.297, 7.019, 2.035], [4.857, 9.694, 2.272], [2.206, 1.017, 1.816], [0.424, 8.243, 8.786]], "Hf": [[9.879, 10.232, 0.156], [1.756, 6.138, 7.471], [7.113, 4.868, 5.68], [8.915, 5.309, 8.686], [2.587, 6.661, 0.599], [9.625, 7.001, 5.826], [2.636, 3.14, 10.377], [1.027, 1.117, 7.345]], "O": [[3.047, 6.014, 9.041], [3.503, 0.253, 2.733], [6.491, 4.799, 9.567], [3.668, 6.343, 2.368], [6.374, 9.544, 9.248], [5.954, 6.505, 5.193], [9.126, 0.177, 3.255], [2.226, 4.324, 6.811], [3.382, 4.678, 4.273], [10.412, 1.773, 0.935], [4.232, 3.857, 9.499], [4.86, 0.132, 5.232], [6.126, 0.462, 2.83], [6.453, 2.222, 10.184], [3.827, 9.406, 8.761], [8.724, 5.51, 4.777], [9.231, 8.927, 9.117], [1.066, 6.083, 5.087], [2.572, 2.767, 1.986], [6.705, 1.169, 7.848], [2.711, 0.091, 6.698], [1.657, 4.872, 0.801], [9.009, 1.216, 9.083], [9.936, 8.451, 4.484], [7.483, 8.823, 3.928], [1.013, 10.211, 8.968], [7.888, 6.339, 7.154], [1.255, 6.966, 2.428], [2.213, 8.851, 4.218], [7.973, 0.177, 0.756], [8.04, 2.871, 2.294], [9.228, 2.766, 4.907], [7.471, 0.705, 5.245], [8.422, 8.659, 6.422], [8.967, 3.877, 10.024], [6.255, 3.095, 5.181], [0.485, 3.945, 3.333], [7.982, 6.85, 9.71], [1.759, 8.157, 9.999], [5.124, 3.687, 1.924], [0.191, 6.411, 9.101], [4.377, 2.121, 7.373], [1.144, 0.828, 3.358], [5.158, 4.894, 7.091], [1.878, 2.225, 5.605], [4.152, 2.238, 4.247], [2.938, 1.141, 0.105], [7.727, 3.743, 7.383], [4.847, 8.226, 3.459], [9.35, 5.64, 1.635], [9.438, 8.68, 1.565], [4.728, 6.797, 0.268], [5.486, 7.144, 8.455], [4.001, 9.113, 0.777], [1.304, 9.969, 1.169], [3.344, 6.909, 6.244], [10.223, 5.269, 7.003], [5.741, 8.596, 6.53], [1.215, 2.611, 9.098], [6.436, 8.516, 1.529], [9.934, 0.351, 6.247], [6.67, 5.898, 1.994], [0.7, 7.875, 7.088], [10.215, 2.748, 7.171]], "Zr": [[2.761, 6.849, 4.176], [9.714, 2.196, 2.991], [8.179, 7.097, 1.245], [0.581, 9.134, 2.992], [7.489, 8.181, 8.105], [2.815, 0.519, 4.666], [8.446, 1.833, 6.636], [3.835, 3.529, 5.945], [5.933, 3.109, 8.432], [0.47, 3.94, 5.493], [4.76, 0.021, 7.273], [6.853, 3.888, 1.104]]}}, "run_times": ["melt and quench on the learned potential PET-MAD-S 1.6 (with VASP's single points, to correct its pressure), 6 runs (100 to 103 atoms): 6,050 to 7,315 s each on 4 vCPUs (AMD EPYC).", "r²SCAN+rVV10 relaxation in VASP, 6 runs (100 to 103 atoms): 313 to 442 s each on 16 vCPUs (AMD EPYC).", "r²SCAN response to a field in VASP, 4 runs (100 to 103 atoms): 1,290 to 1,827 s each on 16 vCPUs (AMD EPYC).", "r²SCAN+rVV10 force constants in VASP, 4 runs (100 to 103 atoms): 525 to 835 s each on 16 vCPUs (AMD EPYC, Intel Xeon).", "r²SCAN+rVV10 elastic constants in VASP, 6 runs (100 to 103 atoms): 805 to 1,222 s each on 16 vCPUs (AMD EPYC).", "HSE06 levels in VASP, 4 runs (100 to 103 atoms): 169 to 242 s each on 16 vCPUs (AMD EPYC).", "r²SCAN optical spectrum in VASP, 4 runs (100 to 103 atoms): 587 to 1,039 s each on 16 vCPUs (AMD EPYC)."]}